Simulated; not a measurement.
{"formula": "Li13Cd3", "space_group": "Amm2", "property": "Bader charges", "method": {"name": "r²SCAN, with Bader's analysis of the density", "program": "our DFT code", "known_error": "In our tests on over 100 crystals, our DFT code's and VASP's mean charges of an element differed by 0.01 e in the median, and by about 0.3 e at most, in perchlorates, where our DFT code's match a calculation with all the electrons."}, "notes": ["Sites are numbered by element in the order of the structure's list, and are given only where an element's atoms differ by 0.05 e or more.", "A Bader charge is not an oxidation state: in a salt it's usually smaller, and in an alloy it also counts how the atoms share the space.", "Our own script averages the atoms' charges, and gives any maximum of the density on a bond between two like atoms of a non-metal or metalloid to those atoms.", "Electrons between the atoms, as in an electride, count as an atom's unless the density has a maximum there."], "values": {"mean_charges_e": {"Li": 0.84, "Cd": -3.32}, "charges_of_unlike_sites_e": {"Cd1": -2.76, "Cd2": -3.6}, "mean_basin_volumes_Å3": {"Li": 4.5, "Cd": 76.2}, "electrons_outside_the_atoms_per_formula_unit": 0.9}, "structure": {"cell": {"a": 8.785, "b": 7.974, "c": 8.676}, "sites": [["Li", "2a", 0, 0, 0], ["Li", "2a", 0, 0, 0.4707], ["Li", "2b", 0.5, 0, 0.4727], ["Li", "4c", 0.2579, 0, 0.7428], ["Li", "4d", 0, 0.2496, 0.2352], ["Li", "4e", 0.5, 0.2437, 0.235], ["Li", "8f", 0.2561, 0.2494, 0.9856], ["Cd", "2b", 0.5, 0, 0.9841], ["Cd", "4c", 0.2483, 0, 0.2351]], "relaxed_in": "r²SCAN", "starting_structure": "a calculated one from the Alexandria database"}, "ground_state": {"method": "r²SCAN", "program": "our DFT code", "energy_above_hull_meV_per_atom": 12, "magnetic_order": "none"}, "notes_on_the_results": {"notes": ["The density has maxima away from the nuclei, whose 0.90 electrons per formula unit belong to no atom.", "The basins leave out 6% of the cell, where the density is under 0.001 electrons per bohr³ or belongs to no atom."]}, "run_times": {"this_property": ["Our DFT code, r²SCAN single point with Bader charges (16 atoms, 294 k-points): 21 s on 16 vCPUs (Intel Xeon)."]}}